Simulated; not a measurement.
{"formula": "CaLaAu3", "space_group": "Cmcm", "property": "plasma frequency and Fermi velocity", "method": {"name": "r²SCAN", "program": "The DFT code and BoltzTraP2 26.3.1", "known_error": "In our tests on 28 metals, its plasma frequencies missed the measured ones by 13% in the median and were mostly too high, most of all in the magnets Fe and FeSn, at 1.7 and 2.6 times the measured."}, "notes": ["BoltzTraP2 interpolated the bands from 1116 irreducible k-points. The sums over the Fermi surface are at 300 K, without spin–orbit coupling. The plasma frequency is Drude's, unscreened. All electrons are taken to have one mean free path λ, which isn't calculated. Correlations that make electrons heavier are left out."], "structure": {"cell": {"a": 3.829, "b": 28.59, "c": 4.524}, "sites": [["Ca", "4c", 0, 0.2075, 0.25], ["La", "4c", 0, 0.9267, 0.25], ["Au", "4c", 0, 0.3173, 0.25], ["Au", "4c", 0, 0.5266, 0.25], ["Au", "4c", 0, 0.6231, 0.25]], "relaxed_in": "r²SCAN", "starting_structure": "a calculated one from the Alexandria database"}, "values": {"plasma_frequency_eV": 3.76, "rms_fermi_velocity_1e5_m_per_s": 4.52, "resistivity_times_mean_free_path_1e-16_ohm_m2": 17.3, "lowest_plasma_frequency_eV": 3.58, "highest_plasma_frequency_eV": 4.07, "resistivity_times_mean_free_path_along_best_axis_1e-16_ohm_m2": 14.3, "resistivity_times_mean_free_path_along_worst_axis_1e-16_ohm_m2": 19.7}, "ground_state": {"method": "r²SCAN", "program": "dft", "energy_above_hull_meV_per_atom": 19, "magnetic_order": "none"}, "notes_on_the_results": {"notes": ["The plasma frequency is 4.07 eV along c, 3.61 along b and 3.58 along a, with a root mean square of 3.76. On their own k-mesh, these sums have 0.65 states per eV and atom at the Fermi level.", "The resistivity times λ is 14.3 × 10⁻¹⁶ Ω m² along c, 19.0 along a and 19.7 along b, with a harmonic mean of 17.3."]}, "run_times": {"this_property": ["r²SCAN single point with band energies, 8 runs (10 atoms, 200 k-points): from 13 s (bands at 85 k-points) to 33 s (bands at 558 k-points) on 16 vCPUs, summing to 3.3 min.", "BoltzTraP2, band interpolation and Boltzmann transport, 4 runs (10 atoms, 8 bands): from 6 s (85 irreducible k-points) to 15 s (1,116 irreducible k-points) on 4 vCPUs (AMD EPYC), summing to 37 s.", "Together these used 55 vCPU-minutes."]}}